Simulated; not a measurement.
{"formula": "ZrMoGe", "space_group": "Pnma", "property": "vacancy", "of": {"defect": "Zr vacancy", "charge": 0}, "method": {"name": "r²SCAN supercell, relaxed in a fixed cell", "program": "dft", "known_error": "In 25 pure metals the vacancy's energy was 0.3 eV from the measured one on average and up to 1.1 eV off; no alloy or metallic compound was checked, and of magnetic compounds only two oxides, whose O vacancies were 0.3 and 0.9 eV too high."}, "notes": ["It is in a supercell of 48 atoms that repeats every 10.0 Å.", "In the compound the chemical potential of Zr is at most its element's, and wherever it is lower, the vacancy costs less by as much."], "structure": {"cell": {"a": 7.028, "b": 3.574, "c": 8.343}, "sites": [["Zr", "4c", 0.0485, 0.25, 0.1676], ["Mo", "4c", 0.1277, 0.25, 0.5598], ["Ge", "4c", 0.2509, 0.25, 0.8615]], "relaxed_in": "r²SCAN", "starting_structure": "a calculated one from the Materials Project"}, "values": {"formation_energy_with_its_atom_put_in_its_element_eV": 3.6, "the_same_with_no_atom_moved_eV": 3.88, "element_as": "ω-Zr (space group P6/mmm, lower in r²SCAN than its usual form)", "change_of_net_moment_muB": 0.0}, "ground_state": {"method": "r²SCAN", "program": "dft", "energy_above_hull_meV_per_atom": 0, "magnetic_order": "none"}, "notes_on_the_results": {"notes": ["Relaxing moves the nearest atoms: 5 Ge by 0.04 to 0.15 Å inwards; 5 Mo by 0.03 Å outwards on average.", "A learned potential (PET-OMat) gave DFT its first guess, and found no other low minimum by pushing the atoms around this vacancy."]}, "run_times": {"this_property": ["The learned potential PET-OMat, relaxations of a supercell with a vacancy (47 atoms, 1 defect position): 35 s on 16 vCPUs (Intel Xeon).", "r²SCAN relaxation in a fixed cell, 2 runs (16 k-points, 4 steps): 25 s (48 atoms) and 84 s (47 atoms) on 16 vCPUs.", "r²SCAN single point, 4 runs (47 atoms): from 25 s (16 k-points) to 3.8 min (192 k-points) on 16 vCPUs (Intel Xeon), summing to 5.8 min.", "r²SCAN single point, 2 runs (12 atoms): 9 s (64 k-points) and 30 s (768 k-points) on 4 vCPUs.", "Together these used 2.2 vCPU-hours.", "Its runs, timed or not, include those on the perfect crystal, but not any shared ones behind its element's energy."]}}